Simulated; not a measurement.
{"material": "amorphous In₀.₈Nb₀.₂O₁.₇ on 4H-SiC", "family": "amorphous insulators on GaN and silicon carbide", "design": {"channel": "4H-SiC", "host": "In", "guest": "Nb", "share": 0.2, "nitrogen": 0}, "what": "one cell of amorphous In₀.₈Nb₀.₂O₁.₇", "formula": "In32Nb8O68", "method": "Quenched from the melt with the learned potential PET-MAD, which also gave the vibrations, and relaxed with its cell in r²SCAN (our DFT code). The gap with vibrations is from one snapshot, so its difference from the gap at rest is noisy. A gap is at Γ. It passes over one filled level for every 20 anions, and up to as many empty ones that are spread over fewer than ten atoms. The optical permittivity is from r²SCAN in VASP.", "check_against_measurements": {"summary": "Barriers for holes were compared with 18 photoemission values from three groups, mostly of simple oxides on GaN. A change of insulator within one group's values was 0.63 eV off, against 1.03 eV for predicting no change, but among the metal oxides alone it was hardly better than predicting no change. Barriers for electrons failed the same check (1.6 eV off, no better than no change), and oxynitrides, the interface's own dipole and the other properties are unchecked.", "properties": {"barrier for holes": {"bar": "missed, with an error in a change of 0.63 eV, where 0.5 was allowed and predicting no change gives 1.03", "least_change_taken_as_resolved": "0.65 eV"}}, "failed": {"barrier for electrons": "an error in a change of 1.63 eV, against a bar of 0.50 and 1.60 for predicting no change"}}, "known_limit": "Against 12 measured cases on GaN and SiC, ten of this method's conduction edges were within about 0.8 eV, as often high as low. MgO's was about 3 eV too low, and that of an oxide of Al and Ti 1.5 eV too high. So a change in the barrier for electrons between insulators was no better than predicting none.", "caveats": ["By our own rule, a cell is partly crystallised if its cations' strongest Bragg peak is over half a perfect crystal's. Glassy ones have 0.15 to 0.4 of it, and some lie between.", "The hybrid's gaps of these glasses can miss those of real films by about 2 eV either way. Silica's is 9.9 eV against a measured 8.9 (Afanas'ev and Stesmans, 2000), and MgO's barriers on GaN are 2.3 eV for holes and 0.1 for electrons, against a measured 1.2 and 2.8 (Supardan and colleagues, 2019)."], "quench_ps": 14.1, "partly_crystallised": false, "density_g_cm3": 5.691, "optical_permittivity_zz": 4.068, "gap_ev": {"r2scan": 2.112, "hse06": 3.157, "dielectric_dependent_pbe0": 3.853, "dielectric_dependent_pbe0_with_vibrations": 3.67}, "cations": {"In": {"anions_around": 5.312, "median_bond_angstrom": 2.135}, "Nb": {"anions_around": 5.5, "median_bond_angstrom": 1.961}}, "largest_force_left_ev_angstrom": 0.031, "structure_from_learned_potential": {"lattice_angstrom": [[11.768, 0.0, 0.0], [0.0, 11.768, 0.0], [0.0, 0.0, 11.768]], "sites_fractional": [["O", 0.0382, 0.8965, 0.5618], ["O", 0.1615, 0.4118, 0.1744], ["O", 0.5933, 0.3227, 0.7058], ["O", 0.5375, 0.2158, 0.5328], ["O", 0.3736, 0.3009, 0.1712], ["O", 0.0026, 0.7378, 0.0996], ["Nb", 0.185, 0.8427, 0.5018], ["Nb", 0.0697, 0.1021, 0.0335], ["In", 0.5324, 0.6907, 0.7232], ["O", 0.9168, 0.7784, 0.3097], ["In", 0.7628, 0.1206, 0.298], ["O", 0.5671, 0.9338, 0.0671], ["O", 0.3628, 0.646, 0.7852], ["In", 0.2289, 0.5637, 0.4285], ["In", 0.1069, 0.4149, 0.9975], ["O", 0.2248, 0.8301, 0.699], ["In", 0.5527, 0.2724, 0.1231], ["Nb", 0.6891, 0.3085, 0.5534], ["O", 0.9442, 0.0527, 0.7148], ["O", 0.5878, 0.1434, 0.2453], ["In", 0.1231, 0.0353, 0.2871], ["In", 0.9324, 0.4617, 0.8055], ["In", 0.5552, 0.0631, 0.9181], ["O", 0.2941, 0.9602, 0.5193], ["O", 0.0772, 0.0958, 0.4462], ["O", 0.1354, 0.2119, 0.2448], ["In", 0.472, 0.7984, 0.4746], ["O", 0.8629, 0.6271, 0.7939], ["O", 0.0882, 0.3717, 0.8272], ["O", 0.2264, 0.0733, 0.7035], ["In", 0.2909, 0.5494, 0.1643], ["O", 0.7578, 0.9533, 0.2335], ["O", 0.2299, 0.5132, 0.6165], ["O", 0.3589, 0.3178, 0.7978], ["Nb", 0.2642, 0.3144, 0.2884], ["O", 0.3411, 0.4655, 0.3212], ["In", 0.8964, 0.8791, 0.4481], ["O", 0.3246, 0.2701, 0.5894], ["O", 0.5703, 0.7448, 0.8904], ["In", 0.2043, 0.3549, 0.7029], ["O", 0.6259, 0.4253, 0.1795], ["O", 0.973, 0.832, 0.799], ["O", 0.437, 0.1526, 0.013], ["In", 0.6391, 0.3875, 0.8679], ["In", 0.3025, 0.0321, 0.9934], ["In", 0.7191, 0.6244, 0.4928], ["In", 0.0076, 0.6325, 0.2495], ["O", 0.1147, 0.6371, 0.8071], ["O", 0.1856, 0.6405, 0.2678], ["O", 0.3205, 0.1791, 0.3732], ["In", 0.2195, 0.1394, 0.5336], ["O", 0.7237, 0.4589, 0.5555], ["In", 0.4876, 0.1254, 0.3884], ["In", 0.9546, 0.7006, 0.6637], ["O", 0.5626, 0.6601, 0.5536], ["O", 0.1472, 0.8721, 0.3544], ["O", 0.9635, 0.4827, 0.6281], ["O", 0.2012, 0.1964, 0.9833], ["O", 0.8272, 0.7495, 0.5504], ["O", 0.3054, 0.7194, 0.4934], ["O", 0.1729, 0.3717, 0.4194], ["O", 0.0798, 0.2726, 0.5952], ["In", 0.8565, 0.9672, 0.8436], ["In", 0.8301, 0.238, 0.0072], ["O", 0.8084, 0.2371, 0.6159], ["O", 0.4046, 0.9491, 0.8865], ["O", 0.1963, 0.0172, 0.1268], ["O", 0.8261, 0.2511, 0.1928], ["O", 0.5222, 0.955, 0.3917], ["Nb", 0.4537, 0.2434, 0.6841], ["O", 0.9763, 0.5243, 0.9722], ["In", 0.945, 0.1375, 0.5608], ["Nb", 0.2222, 0.6585, 0.7036], ["O", 0.4406, 0.6165, 0.1015], ["O", 0.4824, 0.1042, 0.7434], ["Nb", 0.6571, 0.824, 0.9891], ["O", 0.503, 0.3893, 0.9808], ["O", 0.8082, 0.3578, 0.8763], ["O", 0.5298, 0.7414, 0.3132], ["O", 0.6692, 0.7302, 0.1168], ["In", 0.9997, 0.3233, 0.2262], ["O", 0.1158, 0.998, 0.9217], ["O", 0.9278, 0.3285, 0.4049], ["In", 0.4397, 0.5601, 0.9337], ["O", 0.7071, 0.2779, 0.3965], ["In", 0.0935, 0.9585, 0.742], ["O", 0.84, 0.0457, 0.4433], ["O", 0.2799, 0.4778, 0.99], ["O", 0.6838, 0.957, 0.8668], ["O", 0.9864, 0.0302, 0.1688], ["O", 0.1097, 0.6959, 0.5733], ["In", 0.5936, 0.8894, 0.241], ["In", 0.8983, 0.8704, 0.1561], ["In", 0.3437, 0.3042, 0.9799], ["In", 0.3636, 0.9528, 0.7131], ["O", 0.0391, 0.5459, 0.4184], ["In", 0.5826, 0.6005, 0.2121], ["O", 0.9194, 0.4792, 0.2155], ["O", 0.7166, 0.5738, 0.3303], ["O", 0.5672, 0.538, 0.8133], ["O", 0.4834, 0.847, 0.6471], ["O", 0.0048, 0.2672, 0.0488], ["Nb", 0.0245, 0.409, 0.4989], ["In", 0.9579, 0.6979, 0.9343], ["O", 0.8263, 0.8372, 0.9846], ["In", 0.7681, 0.4111, 0.2828], ["O", 0.914, 0.0864, 0.9633], ["O", 0.6566, 0.2104, 0.9799]]}, "structure_after_r2scan": {"lattice_angstrom": [[11.988, -0.244, 0.023], [-0.244, 11.273, 0.179], [0.023, 0.179, 11.894]], "sites_fractional": [["O", 0.0267, 0.8762, 0.5724], ["O", 0.1645, 0.4177, 0.1735], ["O", 0.6042, 0.3185, 0.7049], ["O", 0.55, 0.2179, 0.5307], ["O", 0.376, 0.3017, 0.1667], ["O", 0.9918, 0.7442, 0.0981], ["Nb", 0.178, 0.836, 0.5184], ["Nb", 0.0657, 0.0991, 0.0395], ["In", 0.5313, 0.6955, 0.7134], ["O", 0.9154, 0.7821, 0.3108], ["In", 0.755, 0.1253, 0.3033], ["O", 0.5643, 0.9342, 0.0628], ["O", 0.3626, 0.641, 0.7734], ["In", 0.2555, 0.5858, 0.3837], ["In", 0.109, 0.4027, 0.9942], ["O", 0.2147, 0.831, 0.7062], ["In", 0.5507, 0.2692, 0.1177], ["Nb", 0.7003, 0.3095, 0.5547], ["O", 0.9486, 0.058, 0.7094], ["O", 0.586, 0.1484, 0.2496], ["In", 0.124, 0.0257, 0.2907], ["In", 0.9398, 0.4514, 0.8027], ["In", 0.5483, 0.0591, 0.9165], ["O", 0.2907, 0.9618, 0.53], ["O", 0.0805, 0.0711, 0.4523], ["O", 0.1355, 0.2152, 0.2589], ["In", 0.4639, 0.8036, 0.4737], ["O", 0.8705, 0.6184, 0.7931], ["O", 0.0744, 0.3422, 0.833], ["O", 0.224, 0.0924, 0.7091], ["In", 0.2846, 0.5675, 0.1301], ["O", 0.7484, 0.9547, 0.2333], ["O", 0.1992, 0.4803, 0.6468], ["O", 0.3645, 0.3063, 0.7977], ["Nb", 0.2668, 0.3214, 0.2784], ["O", 0.3673, 0.4969, 0.2809], ["In", 0.9004, 0.8863, 0.4458], ["O", 0.3444, 0.265, 0.5811], ["O", 0.5677, 0.739, 0.8865], ["In", 0.2008, 0.2981, 0.7298], ["O", 0.6184, 0.4295, 0.173], ["O", 0.9683, 0.8356, 0.8096], ["O", 0.4318, 0.1448, 0.0139], ["In", 0.6445, 0.3891, 0.8634], ["In", 0.2942, 0.0205, 0.9968], ["In", 0.711, 0.6309, 0.4868], ["In", 0.0185, 0.648, 0.2514], ["O", 0.1184, 0.6276, 0.8307], ["O", 0.1932, 0.6656, 0.2337], ["O", 0.3205, 0.1768, 0.3658], ["In", 0.2252, 0.1416, 0.5232], ["O", 0.7327, 0.4674, 0.5617], ["In", 0.4851, 0.1342, 0.3911], ["In", 0.9474, 0.7183, 0.6659], ["O", 0.557, 0.6649, 0.5452], ["O", 0.1436, 0.8566, 0.3695], ["O", 0.9669, 0.4702, 0.6239], ["O", 0.1963, 0.2055, 0.9899], ["O", 0.8204, 0.7552, 0.5505], ["O", 0.2986, 0.7159, 0.498], ["O", 0.2173, 0.3948, 0.4142], ["O", 0.1026, 0.2637, 0.5885], ["In", 0.852, 0.9732, 0.8397], ["In", 0.8291, 0.2363, 0.0136], ["O", 0.8144, 0.2356, 0.6185], ["O", 0.3923, 0.9405, 0.8895], ["O", 0.1926, 0.0147, 0.1321], ["O", 0.824, 0.2602, 0.1945], ["O", 0.5252, 0.9599, 0.3913], ["Nb", 0.4606, 0.245, 0.6812], ["O", 0.9755, 0.5089, 0.9756], ["In", 0.9522, 0.1533, 0.5503], ["Nb", 0.2128, 0.6349, 0.7154], ["O", 0.4384, 0.6326, 0.0784], ["O", 0.4829, 0.0968, 0.741], ["Nb", 0.6513, 0.8177, 0.9914], ["O", 0.5078, 0.3925, 0.9738], ["O", 0.8078, 0.3517, 0.8752], ["O", 0.4938, 0.7433, 0.3064], ["O", 0.6543, 0.7294, 0.1257], ["In", 0.9979, 0.3269, 0.2399], ["O", 0.1164, 0.9972, 0.9275], ["O", 0.9755, 0.3247, 0.4243], ["In", 0.4488, 0.5661, 0.9201], ["O", 0.7262, 0.2891, 0.3978], ["In", 0.0923, 0.9657, 0.7507], ["O", 0.8436, 0.0546, 0.4402], ["O", 0.2786, 0.4753, 0.9738], ["O", 0.6824, 0.9616, 0.8684], ["O", 0.9869, 0.0255, 0.1744], ["O", 0.1077, 0.682, 0.5948], ["In", 0.5821, 0.8911, 0.2369], ["In", 0.8797, 0.8681, 0.1542], ["In", 0.3489, 0.3034, 0.9788], ["In", 0.3568, 0.9505, 0.7171], ["O", 0.0739, 0.5611, 0.4125], ["In", 0.5438, 0.5908, 0.2202], ["O", 0.9219, 0.4892, 0.2353], ["O", 0.6878, 0.579, 0.3292], ["O", 0.5682, 0.5354, 0.7953], ["O", 0.4771, 0.8539, 0.6434], ["O", 0.0025, 0.2615, 0.0657], ["Nb", 0.0637, 0.4281, 0.5144], ["In", 0.9569, 0.6902, 0.9376], ["O", 0.8148, 0.8302, 0.9847], ["In", 0.7595, 0.4282, 0.2705], ["O", 0.914, 0.0828, 0.967], ["O", 0.6554, 0.2075, 0.9847]]}, "run_times": ["r²SCAN and HSE06 on the channel's crystal in our DFT code (8 atoms): 8 s on 16 vCPUs (Intel Xeon).", "melt, quench and vibrations of the glass with PET-MAD, 6 runs (108 atoms): 2,076 to 2,560 s each on 4 vCPUs (AMD EPYC).", "r²SCAN relaxation of the glass in our DFT code, 6 runs (108 atoms): 312 to 765 s each on 16 vCPUs (AMD EPYC, Intel Xeon).", "levels of the glass in our DFT code, once with HSE06 and twice with dielectric-dependent PBE0, 6 runs (108 atoms): 258 to 495 s each on 16 vCPUs (AMD EPYC).", "melt and quench of the insulator on the channel with PET-MAD, 10 runs (288 atoms): 1,340 to 3,153 s each on 16 vCPUs (AMD EPYC).", "r²SCAN relaxation of the stack in our DFT code, 10 runs (384 atoms): 210 to 680 s each on 16 vCPUs (AMD EPYC, Intel Xeon)."]}